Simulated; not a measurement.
{"formula": "In2GeTe4", "space_group": "I-4", "property": "Seebeck coefficient against doping and temperature", "of": {"carriers": "holes"}, "method": {"name": "Boltzmann equation at a constant relaxation time, on HSE06's bands with spin–orbit coupling, as our own script fitted them to its levels and r²SCAN's", "program": "The DFT code and BoltzTraP2 26.3.1", "known_error": "In our tests on 16 doped crystals with gaps under 1 eV in r²SCAN, it missed 66 measured coefficients by 20 μV/K in the median, and nine in ten by under 70."}, "notes": ["BoltzTraP2 interpolated the bands from 432 k-points that symmetry leaves distinct, and misses further points near the edges by about 1 meV.", "Each mass is that of one parabolic band with as many holes and the same conductivity or Seebeck coefficient. Those are of the holes alone, and count the undoped crystal's own among them.", "The values without an axis are for grains of all orientations side by side.", "While one sign of carrier conducts, the coefficient depends on how the relaxation time changes with energy, and not on its length. The second set of values has scattering in proportion to the density of states, which in doped crystals missed measurements by more, nearly always falling short, and sometimes had the wrong sign.", "The highest power factor is sought among the dopings of 10¹⁷ to 10²¹ per cm³ that give the coefficient the carriers' own sign, and leave the Fermi level within 0.5 eV of the gap.", "Doping only moves the Fermi level in the static crystal's bands, which is crude at 10²¹ per cm³. Phonon drag and polarons are left out, and whether the crystal can be so doped or so heated isn't calculated.", "The remaining notes are on the crystal's structure and ground state.", "Without spin–orbit coupling, a narrow gap in r²SCAN+rVV10 of a compound of Sb, Te, Hg or Tl can be too wide as well as too narrow."], "caution": "Some of these results are doubtful; see the notes after them.", "structure": {"cell": {"a": 6.387, "c": 12.404}, "sites": [["In", "2a", 0, 0, 0], ["In", "2c", 0, 0.5, 0.25], ["Ge", "2b", 0, 0, 0.5], ["Te", "8g", 0.2203, 0.7337, 0.8598]], "relaxed_in": "r²SCAN+rVV10", "starting_structure": "a calculated one from the Open Quantum Materials Database"}, "values": {"net_doping_per_cm3": [1e+18, 1e+19, 1e+20, 1e+21], "seebeck_coefficient_microvolt_per_K": {"300 K": [593, 398, 220, 64], "600 K": [688, 491, 295, 106], "900 K": [316, 516, 328, 130]}, "seebeck_coefficient_with_scattering_by_density_of_states_microvolt_per_K": {"300 K": [483, 290, 137, 52], "600 K": [625, 428, 243, 88], "900 K": [291, 478, 293, 112]}, "seebeck_coefficient_by_axis_microvolt_per_K": {"a": {"300 K": [602, 406, 227, 65], "600 K": [693, 495, 299, 107], "900 K": [346, 520, 330, 131]}, "c": {"300 K": [562, 366, 190, 57], "600 K": [664, 467, 274, 100], "900 K": [177, 498, 315, 127]}}, "conductivity_over_relaxation_time_1e18_per_ohm_m_s": {"300 K": [0.031, 0.31, 3.0, 29], "600 K": [0.029, 0.29, 2.9, 27], "900 K": [0.048, 0.27, 2.7, 25]}, "conductivity_over_relaxation_time_by_axis_1e18_per_ohm_m_s": {"a": {"300 K": [0.037, 0.36, 3.6, 37], "600 K": [0.036, 0.36, 3.6, 35], "900 K": [0.06, 0.34, 3.4, 32]}, "c": {"300 K": [0.02, 0.2, 1.7, 12], "600 K": [0.015, 0.15, 1.4, 11], "900 K": [0.025, 0.13, 1.2, 11]}}, "undoped_seebeck_coefficient_microvolt_per_K": {"600 K": -176, "900 K": -104}, "undoped_seebeck_coefficient_with_scattering_by_density_of_states_microvolt_per_K": {"600 K": -234, "900 K": -99}, "undoped_seebeck_coefficient_by_axis_microvolt_per_K": {"a": {"600 K": -128, "900 K": -66}, "c": {"600 K": -354, "900 K": -255}}, "undoped_conductivity_over_relaxation_time_1e18_per_ohm_m_s": {"600 K": 0.00094, "900 K": 0.042}, "undoped_conductivity_over_relaxation_time_by_axis_1e18_per_ohm_m_s": {"a": {"600 K": 0.0011, "900 K": 0.051}, "c": {"600 K": 0.00059, "900 K": 0.025}}, "undoped_carriers_of_each_sign_per_cm3": {"600 K": 1.3e+16, "900 K": 6.8e+17}, "fermi_level_below_the_valence_band_top_eV": {"300 K": [-0.1, -0.04, 0.03, 0.16], "600 K": [-0.27, -0.15, -0.03, 0.15], "900 K": [-0.44, -0.29, -0.1, 0.13]}, "conductivity_mass_in_electron_masses": {"300 K": [0.91, 0.91, 0.95, 0.98], "600 K": [0.98, 0.98, 0.99, 1.0], "900 K": [1.1, 1.1, 1.1, 1.1]}, "seebeck_mass_in_electron_masses": {"300 K": [2.2, 2.2, 2.5, 2.2], "600 K": [2.3, 2.3, 2.3, 1.9], "900 K": [2.0, 2.0, 2.0, 1.7]}, "highest_power_factor_over_relaxation_time_1e10_W_per_m_K2_s": {"300 K": 18, "600 K": 37, "900 K": 47}, "doping_at_that_power_factor_per_cm3": {"300 K": 3e+20, "600 K": 5e+20, "900 K": 6e+20}, "seebeck_coefficient_at_that_power_factor_microvolt_per_K": {"300 K": 136, "600 K": 168, "900 K": 180}, "gap_of_these_bands_eV": 0.99}, "ground_state": {"method": "r²SCAN+rVV10", "program": "dft", "energy_above_hull_meV_per_atom": 111, "magnetic_order": "none"}, "notes_on_the_results": {"notes": ["The bands are r²SCAN's, corrected by a fit to HSE06's own levels at 38 k-points. Near the edges the fit misses a point that is left out of it by about 6 meV, on average.", "The bands have a gap of 0.99 eV, against a gap of 0.72 eV in r²SCAN with spin–orbit coupling. HSE06 was made self-consistent on a thin k-mesh, which can widen a narrow gap by about 0.05 eV.", "Within 0.3 eV of their top, the valence bands have maxima at a point near k = (0.08, 0.36, 0) (4 valleys, in one spin–orbit branch), at the zone-boundary point k = (0.5, 0, 0.5) (4 valleys, in one spin–orbit branch, 0.07 eV lower) and at a point near k = (0.39, 0, 0) (4 valleys, in one spin–orbit branch, 0.07 eV lower). Here k is in the reciprocal axes of the conventional cell. Valleys with a barrier of under 15 meV between them count as one. Where the coupling parts the spins, a valley that is named for a point may lie beside it.", "The undoped crystal's own electrons and holes change the coefficient by 10 μV/K or more up to 10¹⁸ per cm³ at 900 K, and the second set's often at heavier doping and lower temperature too. Those values hang on the gap, and on giving electrons and holes the same relaxation time.", "The undoped values hang on the gap, and the coefficient above all on the assumption that electrons and holes have the same relaxation time. At 600 K they hold only for a perfect crystal, since a real one's defects can outnumber so few carriers. At 300 K the gap is too wide for the sums to give them."]}, "run_times": {"this_property": ["r²SCAN single point, 2 runs (7 atoms): 6 s (36 k-points) and 12 s (144 k-points) on 4 vCPUs (AMD EPYC).", "r²SCAN single point with band energies, 4 runs (7 atoms, 5×5×5 k-mesh): from 7 s (bands at 15 k-points) to 29 s (bands at 77 k-points) on 4 vCPUs (AMD EPYC), summing to 88 s.", "r²SCAN+SOC single point with band energies, 7 runs (7 atoms, 75 k-points): from 9 s (bands at 5 k-points) to 45 s (bands at 134 k-points) on 16 vCPUs, summing to 3.1 min.", "Gaussian-process model of a hybrid's correction to the bands, 3 runs: 2 s each on 4 vCPUs (AMD EPYC), summing to 6 s.", "HSE06+SOC single point with band energies, 2 runs (7 atoms, 16 k-points, light settings): 2.4 min (bands at 15 k-points) and 2.5 min (bands at 18 k-points) on 16 vCPUs (AMD EPYC).", "BoltzTraP2, band interpolation and Boltzmann transport (7 atoms, 16 bands, 432 irreducible k-points): 5 s on 4 vCPUs (AMD EPYC).", "BoltzTraP2, band interpolation and search for valleys (7 atoms, 16 bands, 432 irreducible k-points): 3 s on 4 vCPUs (AMD EPYC).", "Together these used 2.2 vCPU-hours."]}}